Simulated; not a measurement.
{"formula": "NaSr4Sb3O12", "space_group": "P2_1/c", "property": "Bader charges", "method": {"name": "r²SCAN, with Bader's analysis of the density", "program": "our DFT code", "known_error": "In our tests on over 100 crystals, our DFT code's and VASP's mean charges of an element differed by 0.01 e in the median, and by about 0.3 e at most, in perchlorates, where our DFT code's match a calculation with all the electrons."}, "notes": ["Sites are numbered by element in the order of the structure's list, and are given only where an element's atoms differ by 0.05 e or more.", "A Bader charge is not an oxidation state: in a salt it's usually smaller, and in an alloy it also counts how the atoms share the space.", "Our own script averages the atoms' charges, and gives any maximum of the density on a bond between two like atoms of a non-metal or metalloid to those atoms.", "The values leave out spin–orbit coupling.", "The remaining notes are on the crystal's structure and ground state.", "The gap in r²SCAN is typically 20 to 30% too narrow, by our tests."], "structure": {"cell": {"a": 8.119, "b": 8.103, "c": 11.453, "beta": 134.83}, "sites": [["Na", "2a", 0, 0, 0], ["Sr", "4e", 0.0268, 0.246, 0.2617], ["Sr", "4e", 0.4618, 0.7454, 0.7262], ["Sb", "2b", 0.5, 0, 0], ["Sb", "2c", 0, 0, 0.5], ["Sb", "2d", 0.5, 0, 0.5], ["O", "4e", 0.015, 0.7282, 0.0391], ["O", "4e", 0.2144, 0.5352, 0.9643], ["O", "4e", 0.2393, 0.5353, 0.4667], ["O", "4e", 0.2844, 0.0373, 0.7498], ["O", "4e", 0.3039, 0.0339, 0.2721], ["O", "4e", 0.4863, 0.2499, 0.0288]], "relaxed_in": "r²SCAN", "starting_structure": "a calculated one from the Materials Project"}, "values": {"mean_charges_e": {"Na": 0.87, "Sr": 1.64, "Sb": 3.0, "O": -1.37}, "charges_of_unlike_sites_e": {"O1": -1.33, "O2": -1.4, "O3": -1.34, "O4": -1.4, "O5": -1.34, "O6": -1.4}, "mean_basin_volumes_Å3": {"Na": 6.9, "Sr": 16.3, "Sb": 9.1, "O": 14.0}}, "ground_state": {"method": "r²SCAN", "program": "our DFT code", "energy_above_hull_meV_per_atom": 15, "magnetic_order": "none"}, "run_times": {"this_property": ["Our DFT code, r²SCAN single point with Bader charges (40 atoms, 90 k-points): 30 s on 16 vCPUs (AMD EPYC)."]}}